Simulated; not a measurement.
{"material": "amorphous SiO₂/largely crystalline HfO₂ with an oxide layer of 50% In and 50% U", "family": "dipole layers between amorphous silica and largely crystalline hafnia", "design": {"dopant": "U", "codopant": "In", "share": 50}, "added_cations_1e14_per_cm2": {"In": 3.63, "U": 3.63}, "method": "Learned potentials made this structure. NEP89 quenched the two films, and PET-MAD relaxed them, and then, with every mass set to 25 u, melted the middle of the stack at 5000 K, held it at 3200 K for 4.5 ps, cooled it to 1400 K in 9 ps and then to 100 K, and relaxed it. r²SCAN at 500 eV (PAW, Γ point, dipole correction) then relaxed it for up to 12 steps, towards 0.12 eV/Å. Atoms tagged 0 stayed where the potentials put them, and those tagged 2 moved as one body. The undoped stacks' and crystalline oxides' values were calculated beforehand in the DFT code, with the same PAW files. A threshold shift is the vacuum step of a blank, which is the same stack with a layer of HfO₂, less this stack's.", "check_against_measurements": "This method missed its check: for six elements, differences between mean shifts were 0.32 V off, where 0.25 was allowed and predicting no change gives 0.44. That supports a large change's direction, and not its size. The other quantities are unchecked. No measured shift was compared for In. No measured shift was compared for U.", "limits": "There is no silicon channel, gate metal or fixed charge, and the layer was put at the interface by hand. The potentials have no explicit long-range electrostatics. PET-MAD's energies favour large dipoles more than r²SCAN's do, so it probably exaggerates differences between layers. The slab's free faces can set its gap. The melt's height is fixed by an assumed volume for each oxide, which the added thickness mostly repeats.", "note": "This is one small glass. Its step scatters from glass to glass by 0.6 to 1.2 V, depending on the layer, so only the mean of many is a prediction. A state's shares are as the DFT code divides it among the atoms, and another division would give other shares.", "zero_of_the_shifts": "The blank only adds HfO₂ to HfO₂, which should shift nothing, yet its vacuum step lies 0.26 ± 0.05 V from that of the stack with no layer, for an unknown cause. So the zero of these shifts is unsure by about that much, and those from the blank were mostly more negative than the measured ones. This layer's mean shift is negative from the blank and positive from the stack with no layer, so the calculation doesn't show which way it moves a threshold.", "threshold_shift_of_all_cells_V": {"mean": -0.14, "standard_error": 0.062, "cells": 125, "mean_from_the_stack_with_no_layer": 0.115}, "r2SCAN": {"vacuum_step_hafnia_less_silica_eV": -2.0, "slab_gap_eV": 1.464, "highest_filled_state_shares": {"Si": 0.01, "O": 0.94, "Hf": 0.03, "U": 0.01, "In": 0.01}, "lowest_empty_state_shares": {"Si": 0.0, "O": 0.11, "Hf": 0.0, "U": 0.89, "In": 0.0}, "threshold_shift_V": 0.148, "largest_force_left_eV_per_angstrom": 0.119, "dopants": {"In": {"effective_coordination_number": 4.77, "oxygen_bond_angstrom": 2.127, "share_of_its_oxygens_on_Si": 0.35, "share_of_its_oxygens_on_Hf": 0.35}, "U": {"effective_coordination_number": 5.29, "oxygen_bond_angstrom": 2.083, "share_of_its_oxygens_on_Si": 0.39, "share_of_its_oxygens_on_Hf": 0.48}}, "Si_O_Si_bridges": 40, "oxygens_on_one_Si": 16, "O_O_bonds": 0}, "structure_from_the_learned_potentials": {"cell_angstrom": [10.5, 10.5, 30.0], "elements": "Si Si Si O O O O O Si O O O O O O O O O Si O Si O O O Si O O O O O Si O Si O O Si Si O Si Si Si O O O Si O O O Si O O Si O Si Si O O O O O O O O Si O O O Si Si O Si Si Hf O O Hf Hf O Hf O O O O O O Hf O Hf O Hf Hf O O Hf Hf O O O O Hf O O Hf O O O O Hf Hf Hf O Hf O O O O O Hf O O O O O Hf O Hf Hf O Hf O O O Hf O Hf O O O O O Hf O O O O O U O O U O U O O U In In In O O O In O O O O O O O O", "tags": "10100011001001011011010010101011010110001111011001101101000110010101100012212221222112122222121212221112112111221111212111212122111122222121112111111111111111111111111111", "positions_angstrom": [[5.164, 9.466, 10.82], [5.356, 6.507, 6.061], [5.484, 1.673, 9.416], [4.18, 5.397, 5.9], [1.628, 4.806, 5.829], [1.114, 8.47, 7.995], [4.798, 2.612, 10.53], [5.843, 4.332, 12.218], [8.049, 5.33, 6.273], [6.78, 2.412, 8.726], [9.779, 0.023, 12.808], [6.089, 2.103, 6.209], [2.906, 4.525, 8.125], [3.193, 3.634, 12.361], [0.042, 10.028, 6.197], [9.586, 2.618, 13.13], [3.265, 7.051, 16.569], [6.75, 5.894, 5.468], [2.952, 5.59, 9.343], [5.711, 9.322, 12.298], [1.043, 8.726, 6.403], [5.512, 8.124, 9.944], [2.514, 9.02, 5.844], [9.442, 9.755, 8.529], [0.484, 1.776, 9.715], [4.476, 9.098, 7.747], [3.53, 9.587, 10.705], [7.927, 3.803, 6.782], [1.902, 10.17, 12.639], [8.487, 1.21, 6.978], [0.437, 4.676, 10.522], [1.747, 0.985, 10.336], [0.017, 8.71, 9.153], [0.642, 4.569, 12.114], [3.513, 2.834, 6.188], [0.619, 10.148, 13.635], [9.061, 1.357, 12.181], [0.571, 7.324, 5.743], [4.574, 1.642, 6.561], [4.758, 7.742, 8.581], [4.51, 3.941, 11.425], [9.643, 1.542, 10.648], [5.836, 0.256, 10.088], [2.692, 9.701, 15.794], [0.358, 5.767, 6.182], [0.877, 3.319, 9.792], [0.846, 9.088, 10.484], [5.62, 6.753, 7.644], [9.351, 6.058, 8.708], [1.527, 5.786, 10.068], [9.415, 5.015, 9.979], [4.083, 9.208, 6.167], [4.086, 5.134, 10.397], [1.968, 4.448, 13.078], [9.804, 0.37, 7.401], [9.589, 7.448, 9.473], [4.896, 7.964, 5.442], [0.142, 5.61, 7.803], [4.504, 1.344, 8.165], [7.481, 1.315, 12.34], [2.546, 5.905, 13.448], [0.369, 1.413, 8.105], [4.37, 0.25, 5.743], [9.745, 6.105, 15.302], [9.456, 5.36, 5.446], [1.216, 8.827, 17.973], [3.315, 7.041, 8.748], [2.038, 10.059, 11.028], [4.008, 0.213, 16.004], [8.207, 6.273, 7.594], [3.06, 4.377, 6.501], [7.349, 2.369, 7.19], [6.309, 7.549, 19.231], [9.902, 5.099, 24.502], [6.406, 7.906, 24.557], [8.11, 10.171, 20.391], [1.156, 9.057, 24.126], [9.904, 10.349, 24.503], [8.153, 3.806, 24.131], [4.629, 6.274, 19.036], [1.154, 7.587, 22.736], [1.152, 5.062, 22.544], [2.903, 5.099, 24.497], [4.785, 0.952, 19.02], [7.225, 9.565, 15.05], [2.904, 1.223, 23.027], [1.447, 3.4, 19.255], [8.156, 9.056, 24.13], [6.401, 2.656, 24.558], [6.403, 1.22, 23.033], [1.153, 3.807, 24.125], [8.152, 2.335, 22.744], [6.453, 6.279, 20.896], [2.905, 6.473, 23.027], [8.259, 4.964, 20.373], [4.662, 10.312, 22.545], [2.729, 8.887, 20.426], [2.905, 7.909, 24.553], [4.659, 5.063, 22.546], [4.654, 3.807, 24.128], [8.381, 3.626, 18.643], [4.254, 3.33, 19.525], [1.095, 9.989, 20.449], [8.155, 7.586, 22.741], [7.733, 9.036, 18.507], [8.238, 6.401, 18.916], [8.153, 5.06, 22.547], [10.009, 2.378, 19.188], [9.825, 7.831, 18.258], [2.943, 1.96, 19.004], [4.656, 7.587, 22.739], [9.902, 1.221, 23.03], [6.522, 1.062, 20.853], [9.91, 0.994, 20.862], [2.857, 5.827, 20.899], [5.978, 4.079, 17.764], [8.153, 10.31, 22.548], [6.337, 2.377, 19.114], [6.403, 5.097, 24.504], [6.449, 9.004, 20.731], [0.111, 2.1, 17.043], [0.63, 8.723, 14.352], [1.152, 10.312, 22.543], [1.128, 0.056, 16.854], [9.907, 7.908, 24.553], [4.63, 10.022, 20.406], [4.658, 9.057, 24.128], [1.152, 2.336, 22.736], [1.001, 5.144, 20.374], [6.4, 6.963, 17.26], [6.549, 3.799, 20.541], [9.906, 3.752, 20.645], [6.405, 6.47, 23.031], [4.654, 2.337, 22.738], [9.903, 6.472, 23.029], [6.404, 10.347, 24.506], [2.905, 10.349, 24.496], [7.312, 3.836, 15.29], [2.902, 2.659, 24.551], [8.267, 1.072, 18.874], [4.765, 4.986, 20.469], [2.851, 0.967, 20.823], [9.904, 2.658, 24.555], [9.862, 8.972, 20.052], [4.696, 8.729, 18.906], [8.952, 6.026, 13.902], [7.735, 0.075, 16.834], [4.123, 8.159, 14.18], [9.874, 6.229, 20.991], [10.141, 2.698, 15.108], [9.056, 7.024, 16.463], [2.43, 7.527, 14.825], [9.62, 4.607, 16.008], [4.583, 0.938, 14.686], [7.245, 5.121, 16.75], [6.208, 0.314, 13.574], [7.152, 5.08, 13.481], [5.724, 8.04, 15.557], [3.062, 1.202, 17.041], [6.243, 6.129, 14.99], [9.645, 9.771, 16.942], [2.897, 7.515, 18.628], [6.533, 1.528, 17.117], [1.356, 3.649, 14.395], [1.106, 0.779, 18.865], [5.196, 9.788, 16.618], [8.605, 1.449, 15.42], [0.829, 6.407, 15.389], [0.757, 0.768, 14.845], [0.851, 6.477, 18.832]]}, "structure_after_r2SCAN": {"cell_angstrom": [10.5, 10.5, 30.0], "elements": "Si Si Si O O O O O Si O O O O O O O O O Si O Si O O O Si O O O O O Si O Si O O Si Si O Si Si Si O O O Si O O O Si O O Si O Si Si O O O O O O O O Si O O O Si Si O Si Si Hf O O Hf Hf O Hf O O O O O O Hf O Hf O Hf Hf O O Hf Hf O O O O Hf O O Hf O O O O Hf Hf Hf O Hf O O O O O Hf O O O O O Hf O Hf Hf O Hf O O O Hf O Hf O O O O O Hf O O O O O U O O U O U O O U In In In O O O In O O O O O O O O", "tags": "10100011001001011011010010101011010110001111011001101101000110010101100012212221222112122222121212221112112111221111212111212122111122222121112111111111111111111111111111", "positions_angstrom": [[5.167, 9.453, 10.806], [5.356, 6.507, 6.061], [5.494, 1.653, 9.407], [4.18, 5.397, 5.9], [1.628, 4.806, 5.829], [1.114, 8.47, 7.995], [4.817, 2.575, 10.539], [5.812, 4.298, 12.263], [8.049, 5.33, 6.273], [6.78, 2.412, 8.726], [9.646, -0.097, 12.632], [6.089, 2.103, 6.209], [2.906, 4.525, 8.125], [3.183, 3.514, 12.369], [0.042, 10.028, 6.197], [9.459, 2.517, 13.066], [3.424, 7.041, 16.343], [6.75, 5.894, 5.468], [2.955, 5.585, 9.347], [5.721, 9.291, 12.28], [1.043, 8.726, 6.403], [5.501, 8.1, 9.953], [2.514, 9.02, 5.844], [9.442, 9.755, 8.529], [0.522, 1.807, 9.667], [4.476, 9.098, 7.747], [3.534, 9.596, 10.736], [7.927, 3.803, 6.782], [1.82, 10.39, 12.554], [8.487, 1.21, 6.978], [0.441, 4.658, 10.474], [1.822, 1.045, 10.231], [0.017, 8.71, 9.153], [0.619, 4.383, 12.046], [3.513, 2.834, 6.188], [0.507, 10.062, 13.436], [8.984, 1.274, 12.042], [0.571, 7.324, 5.743], [4.574, 1.642, 6.561], [4.758, 7.742, 8.581], [4.497, 3.887, 11.434], [9.678, 1.553, 10.59], [5.846, 0.222, 10.052], [2.573, 9.586, 15.551], [0.358, 5.767, 6.182], [0.883, 3.352, 9.673], [0.858, 9.147, 10.464], [5.62, 6.753, 7.644], [9.351, 6.058, 8.708], [1.532, 5.79, 10.096], [9.409, 5.015, 9.981], [4.083, 9.208, 6.167], [4.053, 5.096, 10.433], [1.881, 4.204, 13.061], [9.804, 0.37, 7.401], [9.604, 7.442, 9.488], [4.896, 7.964, 5.442], [0.142, 5.61, 7.803], [4.504, 1.344, 8.165], [7.403, 1.28, 12.199], [2.379, 5.665, 13.545], [0.369, 1.413, 8.105], [4.37, 0.25, 5.743], [9.86, 5.886, 15.344], [9.456, 5.36, 5.446], [1.18, 8.664, 17.802], [3.315, 7.041, 8.748], [2.054, 10.137, 10.967], [3.895, 0.085, 15.836], [8.207, 6.273, 7.594], [3.06, 4.377, 6.501], [7.349, 2.369, 7.19], [6.202, 7.369, 19.117], [9.787, 4.915, 24.364], [6.29, 7.722, 24.42], [8.011, 9.982, 20.258], [1.04, 8.873, 23.989], [9.789, 10.165, 24.366], [8.038, 3.623, 23.993], [4.504, 6.113, 18.905], [1.039, 7.403, 22.598], [1.037, 4.879, 22.406], [2.788, 4.916, 24.36], [4.666, 0.788, 18.879], [7.124, 9.339, 14.999], [2.789, 1.04, 22.89], [1.327, 3.224, 19.116], [8.041, 8.872, 23.993], [6.286, 2.473, 24.421], [6.288, 1.036, 22.895], [1.038, 3.623, 23.988], [8.036, 2.152, 22.607], [6.33, 6.084, 20.754], [2.79, 6.289, 22.89], [8.142, 4.761, 20.269], [4.547, 10.129, 22.408], [2.643, 8.732, 20.274], [2.79, 7.726, 24.416], [4.544, 4.88, 22.408], [4.539, 3.623, 23.99], [8.252, 3.405, 18.546], [4.175, 3.189, 19.269], [1.028, 9.835, 20.326], [8.039, 7.402, 22.604], [7.661, 8.808, 18.395], [8.12, 6.165, 18.771], [8.038, 4.876, 22.41], [9.904, 2.186, 19.083], [9.778, 7.711, 18.132], [2.834, 1.803, 18.848], [4.541, 7.404, 22.602], [9.786, 1.037, 22.893], [6.426, 0.885, 20.686], [9.79, 0.818, 20.724], [2.745, 5.622, 20.767], [5.975, 3.994, 17.57], [8.038, 10.127, 22.41], [6.208, 2.222, 18.975], [6.288, 4.913, 24.367], [6.349, 8.827, 20.606], [-0.116, 1.872, 16.92], [0.627, 8.529, 13.91], [1.037, 10.128, 22.406], [0.995, -0.104, 16.711], [9.792, 7.725, 24.416], [4.536, 9.859, 20.267], [4.542, 8.873, 23.991], [1.036, 2.152, 22.599], [0.892, 4.979, 20.227], [6.294, 6.787, 17.148], [6.412, 3.618, 20.403], [9.8, 3.572, 20.522], [6.29, 6.287, 22.894], [4.539, 2.154, 22.601], [9.788, 6.288, 22.892], [6.289, 10.163, 24.369], [2.79, 10.166, 24.359], [7.602, 3.67, 15.2], [2.787, 2.475, 24.414], [8.174, 0.834, 18.701], [4.635, 4.81, 20.326], [2.737, 0.816, 20.677], [9.789, 2.475, 24.418], [9.801, 8.81, 19.905], [4.622, 8.58, 18.76], [9.211, 5.637, 13.896], [7.579, -0.155, 16.718], [4.037, 7.927, 13.877], [9.754, 6.054, 20.836], [9.885, 2.559, 15.046], [8.935, 6.787, 16.367], [2.357, 7.443, 14.64], [9.803, 4.452, 16.17], [4.536, 0.861, 14.583], [7.331, 5.027, 16.718], [6.219, 0.275, 13.531], [7.316, 4.887, 13.401], [5.481, 7.773, 15.462], [2.936, 1.03, 16.89], [6.416, 5.987, 14.888], [9.569, 9.52, 16.833], [2.832, 7.364, 18.426], [6.452, 1.372, 16.988], [1.202, 3.375, 14.325], [1.0, 0.617, 18.719], [5.065, 9.627, 16.444], [8.403, 1.17, 15.233], [0.837, 6.485, 15.599], [0.505, 0.555, 14.76], [0.798, 6.34, 18.704]]}, "run_times": ["melt and quench of 2 cells with the learned potential PET-MAD, 64 runs (170 atoms): 2,720 to 5,560 s each on 4 vCPUs (AMD EPYC, Intel Xeon).", "r²SCAN relaxation, 128 runs (170 atoms): 458 to 3,159 s each on 16 vCPUs (AMD EPYC, Intel Xeon).", "HSE06 single point, 4 runs (170 atoms): 828 to 1,350 s each on 16 vCPUs (AMD EPYC, Intel Xeon)."]}